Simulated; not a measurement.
{"formula": "Ca2Rh5SiB2", "space_group": "P4/mbm", "property": "electric field gradients and quadrupole couplings", "method": {"name": "r²SCAN", "program": "dft", "known_error": "In our tests on 74 crystals, 83 quadrupole couplings of various elements lay typically 10% from the measured ones, and within 25% four times in five, though small ones can be far off."}, "notes": ["The gradients are for atoms at rest. Vzz is the tensor's principal value of largest size. A coupling is the size of eQVzz/h, for the isotope's tabulated quadrupole moment Q (Stone, IAEA, INDC(NDS)-0833, 2021). A site's number counts its element's sites in the structure's order."], "caution": "Some of these results are doubtful; see the notes after them.", "values": {"sites": {"Ca": {"Vzz_1e21_V_per_m2": 5.08, "asymmetry": 0.59, "isotope": "43Ca", "quadrupole_coupling_size_MHz": 5.01, "highest_NQR_line_MHz": 1.03}, "Rh1": {"Vzz_1e21_V_per_m2": -5.67, "asymmetry": 0.64}, "Rh2": {"Vzz_1e21_V_per_m2": 2.65, "asymmetry": 0.13}, "Si": {"Vzz_1e21_V_per_m2": 4.31, "asymmetry": 0.0}, "B": {"Vzz_1e21_V_per_m2": -0.09, "asymmetry": 0.15, "Vzz_axis": "at right angles to c", "isotope": "11B", "quadrupole_coupling_size_MHz": 0.089, "highest_NQR_line_MHz": 0.045}}}, "structure": {"cell": {"a": 9.541, "c": 2.951}, "sites": [["Ca", "4g", 0.1764, 0.6764, 0], ["Rh", "2c", 0, 0.5, 0.5], ["Rh", "8j", 0.0677, 0.2133, 0.5], ["Si", "2a", 0, 0, 0], ["B", "4g", 0.3766, 0.8766, 0]], "relaxed_in": "r²SCAN", "starting_structure": "a calculated one from the Alexandria database"}, "ground_state": {"method": "r²SCAN", "program": "dft", "energy_above_hull_meV_per_atom": 50, "magnetic_order": "none"}, "notes_on_the_results": {"notes": ["By Löwdin's projections, B's p orbital along the axis of Vzz holds 0.85 electrons, and the two across it 0.83 each on average. These counts move charge from anions to cations, so they compare only between sites with like neighbours, and to about 0.03 electron. In our tests an imbalance of under 0.2 electron followed the gradient poorly.", "At Ca, Rh1, Rh2 and Si, a coarser mesh of k-points may change the gradient by up to a quarter, or by 0.04 × 10²¹ V/m² where it is small."]}, "run_times": {"this_property": ["r²SCAN single point with electric field gradients, 2 runs (20 atoms): 12 s (700 k-points) and 18 s (324 k-points) on 16 vCPUs.", "r²SCAN single point (20 atoms, 324 k-points): 25 s on 16 vCPUs (Intel Xeon).", "Together these used 15 vCPU-minutes."]}}